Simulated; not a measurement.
{"formula": "Y2FeSi2", "space_group": "C2/m", "property": "electric field gradients and quadrupole couplings", "method": {"name": "r²SCAN", "program": "dft", "known_error": "In our tests on 74 crystals, none a known magnet or with a U, 83 quadrupole couplings lay typically 10% from the measured ones, but small ones can be far off, and in four salts with nearly degenerate d orbitals Fe's Mössbauer splittings were mostly 1.6 to 3 times too large."}, "notes": ["The gradients are for atoms at rest. Vzz is the tensor's principal value of largest size. A site's number counts its element's sites in the structure's order.", "The gradients are those of the magnetic state, whose order, uneven filling of the orbitals or slight distortion can give a site a gradient or an asymmetry that the structure's symmetry forbids. Where it makes a site's atoms differ, the largest is given.", "The remaining notes are on the crystal's structure and ground state.", "r²SCAN puts the magnetic metals Cr, Fe and Co too low in energy beside many of their compounds, so one that has been made can seem unstable, most of all where that element is among its competing phases.", "r²SCAN can give a metal moments that are too large, or that the real one lacks, and can choose the wrong order."], "caution": "Some of these results are doubtful; see the notes after them.", "structure": {"cell": {"a": 10.553, "b": 4.173, "c": 10.062, "beta": 118.56}, "sites": [["Y", "4i", 0.0016, 0, 0.3275], ["Y", "4i", 0.1886, 0, 0.1076], ["Fe", "4i", 0.2742, 0, 0.6321], ["Si", "4i", 0.3498, 0, 0.4358], ["Si", "4i", 0.4944, 0, 0.1207]], "relaxed_in": "r²SCAN", "starting_structure": "a calculated one from the Materials Project"}, "values": {"sites": {"Y1": {"Vzz_1e21_V_per_m2": -2.19, "asymmetry": 0.44}, "Y2": {"Vzz_1e21_V_per_m2": -3.37, "asymmetry": 0.21}, "Fe": {"Vzz_1e21_V_per_m2": -3.03, "asymmetry": 0.95, "Vzz_axis": "at 77° to its shortest bond (to Si)"}, "Si1": {"Vzz_1e21_V_per_m2": 3.63, "asymmetry": 0.45}, "Si2": {"Vzz_1e21_V_per_m2": 2.98, "asymmetry": 0.38}}}, "ground_state": {"method": "r²SCAN", "program": "dft", "energy_above_hull_meV_per_atom": 23, "magnetic_order": "antiferromagnetic"}, "notes_on_the_results": {"notes": ["By Löwdin's projections, Fe's d orbitals hold 6.78 electrons, and dxy + dx²−y² − (dxz + dyz)/2 − dz² is −0.11, with z along the axis of Vzz. These counts move charge from anions to cations, so they compare only between sites with like neighbours, and to about 0.03 electron. A positive imbalance makes Vzz more positive, but uneven p orbitals, which aren't counted, often outweigh it.", "At Y1, Y2, Si1 and Si2, a coarser mesh of k-points may change the gradient by up to a quarter, or by 0.04 × 10²¹ V/m² where it is small.", "Where the asymmetry is near 1, Vzz's sign and axis say little.", "The remaining notes are on the crystal's structure and ground state.", "In its magnetic order, a distortion shifts atoms by up to 0.03 Å, which is averaged out in the structure that is given."]}, "run_times": {"this_property": ["r²SCAN single point with electric field gradients, 2 runs (20 atoms, spin-polarised): 3.2 min (270 k-points) and 5.9 min (528 k-points) on 16 vCPUs (AMD EPYC).", "r²SCAN single point (20 atoms, 270 k-points, spin-polarised): 3.2 min on 16 vCPUs (AMD EPYC).", "Together these used 3.3 vCPU-hours."]}}